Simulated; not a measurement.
{"material": "amorphous In₈₅Sn₁₅ oxide", "family": "amorphous oxide semiconductors", "design": {"base": "In", "second": "Sn", "second_percent": 15, "third": null, "third_percent": 0, "fourth": null, "fourth_percent": 0}, "nominal_atomic_percent": {"In": 33.01, "O": 61.17, "Sn": 5.83}, "method": "One cell of this glass, which learned potentials quenched from the melt and DFT then relaxed. One cell's values scatter about the glass's. Springs kept the hot anions from pairing. So fast a quench leaves more disorder than a real glass has, and the composition may really crystallise or unmix. VASP then calculated the cells in r²SCAN+rVV10 at one k-point, without spin. A cell counts as relaxed if no force is over 0.15 eV/Å. A learned potential proposes how the ions follow a strain or a field, and directions in which it slides are pinned. That can leave one cell's modulus a fifth too high. The moduli are Voigt's averages, an upper bound. Neighbours are counted within 1.32 times the cation's usual distance to its three nearest anions, and their means are over the cations. The mean bond length averages each kind of bond's median. The formation energy is from the elements' crystals and molecules, whose runs had their own cutoff and k-meshes, with no correction. The electrons' responses are plain r²SCAN's. ε∞ is from our DFT code, by perturbation theory on a 3×3×3 mesh, with the cells as VASP had relaxed them. The ions' part of κ is VASP's, with Born charges from a finite field at one k-point. The spectrum is VASP's, of independent electrons on a 3×3×3 mesh, with the empty bands raised by HSE06's shift. Tauc's line is fitted where α is 30,000 to 200,000 per cm, and no gap is given where it ends well below the cells' lowest transitions. The index is at 633 nm, from our DFT code's ε∞, with that spectrum's dispersion.", "check_against_measurements": {"summary": "Against measurements on dense films and bulk glasses of oxides and oxynitrides, this method's mean error, and its root-mean-square error in a change, were: density 1% low and 5% (45 cases); Young's modulus 18% low and 21% (29 cases); index 1% high and 3% (34 cases); dielectric constant κ 3% low and 37% (76 cases); Tauc gap 13% low and 23% (31 cases, and 1 with no value). Over amorphous materials of all sorts, they were 1% high and 2% for 50 bond lengths, and 1% high and 13% for 53 coordination numbers. No formation energy or thermal conductivity was compared. Those cases had ε∞ from VASP's finite field at one k-point, so the index and κ with our DFT code's ε∞ haven't been compared with measurements.", "properties": {"density": {"bar": "met", "least_change_taken_as_resolved": "12%"}, "Young's modulus": {"bar": "missed, with an error in a change of 21% (23% among films), against a bar of 11% and 64% for predicting no change", "least_change_taken_as_resolved": "26%"}, "refractive index": {"bar": "missed, with an error in a change of 4.1% among films, against a bar of 3.5% and 19% for predicting no change", "least_change_taken_as_resolved": "7%"}, "dielectric constant κ": {"bar": "missed, with an error in a change of 37% (45% among films), against a bar of 15% and 90% for predicting no change", "least_change_taken_as_resolved": "57%"}, "mean bond length": {"bar": "missed, with an error in a change of 2.7% among films, against a bar of 2% and 22% for predicting no change", "least_change_taken_as_resolved": "4%"}, "mean coordination number": {"bar": "missed, with an error in a change of 13% (15% among films), against a bar of 10% and 69% for predicting no change", "least_change_taken_as_resolved": "17%"}}}, "atoms_in_the_cell": {"In": 34, "O": 63, "Sn": 6}, "density_g_per_cm3": 6.98, "youngs_modulus_gpa": 122.838, "mean_coordination": 5.925, "mean_bond_length_angstrom": 2.162, "formation_energy_ev_per_atom": -1.794, "static_dielectric_constant": 15.622, "refractive_index": 2.216, "bulk_modulus_gpa": 116.779, "shear_modulus_gpa": 46.365, "electronic_dielectric_constant": 4.583, "hse06_gap_between_levels_at_gamma_ev": 1.924, "failures": [], "structure_from_the_learned_potential": {"cubic_cell_side_angstrom": 11.037, "positions_angstrom": {"In": [[1.285, 2.276, 10.148], [0.036, 2.121, 6.867], [10.5, 4.92, 9.073], [0.394, 2.467, 2.98], [5.517, 4.125, 6.453], [6.691, 1.054, 0.688], [9.584, 7.633, 3.598], [3.248, 8.065, 5.137], [8.93, 8.747, 0.371], [5.654, 1.617, 3.533], [2.303, 8.06, 2.215], [9.149, 4.863, 6.27], [3.624, 10.235, 0.009], [4.562, 4.855, 10.422], [6.837, 7.241, 5.102], [1.925, 10.573, 8.03], [9.543, 0.465, 9.771], [8.1, 3.781, 3.537], [7.35, 6.915, 8.576], [0.897, 8.203, 10.05], [9.247, 9.373, 7.2], [9.134, 3.22, 0.61], [0.307, 7.258, 6.952], [8.376, 10.824, 3.274], [6.742, 9.964, 9.194], [2.971, 2.287, 5.414], [5.302, 10.398, 5.875], [2.432, 4.913, 7.587], [0.242, 10.838, 1.415], [4.712, 1.608, 8.763], [8.11, 1.397, 6.398], [3.854, 7.805, 8.189], [0.474, 10.415, 4.943], [4.714, 5.144, 3.549]], "O": [[9.497, 6.342, 7.72], [7.467, 8.304, 6.757], [7.998, 10.604, 10.941], [5.168, 8.735, 4.506], [1.811, 1.668, 1.633], [8.447, 5.893, 4.53], [5.227, 6.0, 5.502], [6.163, 3.57, 4.41], [0.258, 6.473, 3.315], [7.443, 4.244, 1.602], [2.728, 9.024, 9.475], [0.937, 6.421, 8.907], [7.11, 5.087, 7.538], [4.213, 8.712, 1.51], [10.55, 1.512, 0.331], [1.556, 4.337, 2.477], [0.944, 2.962, 4.931], [0.288, 9.135, 7.952], [8.643, 4.75, 10.094], [6.352, 5.943, 10.358], [9.996, 3.901, 2.451], [2.964, 4.533, 5.598], [3.71, 3.17, 3.57], [7.733, 8.663, 3.741], [8.05, 2.07, 10.261], [7.072, 0.393, 4.906], [2.848, 0.773, 9.518], [4.335, 4.823, 1.465], [10.64, 9.734, 10.651], [9.412, 3.295, 7.87], [3.922, 2.923, 7.263], [2.966, 6.53, 3.654], [1.889, 9.751, 1.001], [0.044, 4.196, 11.006], [6.375, 10.664, 2.384], [10.35, 8.585, 5.429], [3.514, 9.433, 6.76], [2.417, 6.999, 6.73], [5.662, 3.198, 9.748], [0.24, 5.402, 5.94], [5.355, 0.09, 10.393], [9.765, 9.432, 2.267], [4.269, 0.788, 4.808], [6.679, 2.511, 7.367], [1.842, 9.142, 4.003], [8.321, 11.036, 8.105], [0.256, 0.983, 8.712], [2.951, 3.403, 10.684], [5.693, 8.21, 8.899], [1.037, 3.547, 8.267], [5.582, 0.006, 7.763], [7.021, 8.13, 0.889], [4.963, 1.855, 1.57], [10.685, 0.544, 3.338], [6.138, 6.608, 2.822], [8.51, 8.481, 9.304], [9.288, 6.653, 1.349], [7.933, 1.75, 2.415], [1.189, 7.02, 0.756], [9.01, 3.013, 5.25], [9.955, 0.326, 6.092], [3.973, 5.739, 8.651], [1.65, 0.686, 6.248]], "Sn": [[3.309, 3.051, 1.607], [1.489, 5.127, 4.388], [0.082, 5.51, 1.512], [5.94, 8.713, 2.52], [7.23, 6.12, 1.081], [7.502, 3.545, 8.929]]}}, "structure_relaxed_by_dft": {"cubic_cell_side_angstrom": 11.019, "positions_angstrom": {"In": [[1.287, 2.266, 10.157], [0.037, 2.11, 6.857], [10.494, 4.896, 9.065], [0.398, 2.463, 2.958], [5.486, 4.14, 6.456], [6.675, 1.059, 0.678], [9.567, 7.62, 3.593], [3.256, 8.037, 5.138], [8.914, 8.735, 0.368], [5.633, 1.613, 3.526], [2.297, 8.048, 2.215], [9.124, 4.855, 6.265], [3.615, 10.231, 0.027], [4.558, 4.855, 10.394], [6.822, 7.236, 5.094], [1.935, 10.557, 8.028], [9.527, 0.467, 9.757], [8.08, 3.784, 3.536], [7.344, 6.91, 8.558], [0.885, 8.186, 10.022], [9.24, 9.369, 7.186], [9.108, 3.205, 0.624], [0.307, 7.235, 6.942], [8.367, 10.817, 3.282], [6.722, 9.951, 9.177], [2.962, 2.275, 5.406], [5.299, 10.372, 5.869], [2.438, 4.885, 7.589], [0.232, 10.813, 1.415], [4.697, 1.609, 8.756], [8.081, 1.404, 6.401], [3.844, 7.783, 8.186], [0.48, 10.39, 4.939], [4.703, 5.139, 3.544]], "O": [[9.49, 6.329, 7.723], [7.459, 8.306, 6.742], [7.986, 10.588, 10.932], [5.162, 8.723, 4.492], [1.806, 1.682, 1.561], [8.432, 5.883, 4.519], [5.201, 6.016, 5.503], [6.143, 3.574, 4.412], [0.261, 6.471, 3.306], [7.422, 4.234, 1.6], [2.728, 9.004, 9.478], [0.957, 6.392, 8.897], [7.108, 5.085, 7.515], [4.208, 8.692, 1.504], [10.51, 1.508, 0.352], [1.558, 4.33, 2.465], [0.938, 2.95, 4.918], [0.296, 9.118, 7.939], [8.641, 4.734, 10.087], [6.357, 5.923, 10.323], [9.979, 3.911, 2.458], [2.967, 4.521, 5.585], [3.699, 3.151, 3.553], [7.724, 8.659, 3.735], [8.028, 2.062, 10.238], [7.055, 0.397, 4.902], [2.842, 0.775, 9.525], [4.344, 4.833, 1.457], [10.628, 9.724, 10.632], [9.384, 3.262, 7.86], [3.892, 2.922, 7.268], [2.96, 6.518, 3.642], [1.889, 9.744, 1.025], [0.055, 4.173, 10.993], [6.362, 10.66, 2.381], [10.339, 8.557, 5.424], [3.515, 9.412, 6.766], [2.408, 6.972, 6.717], [5.657, 3.189, 9.753], [0.224, 5.385, 5.92], [5.34, 0.087, 10.374], [9.749, 9.414, 2.269], [4.255, 0.777, 4.807], [6.643, 2.523, 7.357], [1.858, 9.135, 4.006], [8.303, 0.01, 8.093], [0.259, 0.975, 8.706], [2.946, 3.433, 10.641], [5.684, 8.194, 8.889], [1.028, 3.531, 8.254], [5.583, 0.023, 7.745], [7.002, 8.123, 0.878], [4.935, 1.837, 1.554], [10.684, 0.545, 3.338], [6.135, 6.595, 2.816], [8.51, 8.474, 9.283], [9.272, 6.637, 1.336], [7.936, 1.761, 2.405], [1.195, 7.002, 0.743], [8.985, 3.008, 5.245], [9.93, 0.322, 6.064], [4.027, 5.709, 8.588], [1.65, 0.68, 6.244]], "Sn": [[3.309, 3.064, 1.584], [1.487, 5.119, 4.381], [0.082, 5.502, 1.505], [5.931, 8.706, 2.512], [7.211, 6.112, 1.073], [7.483, 3.544, 8.92]]}}, "run_times": ["melt and quench on the learned potential PET-MAD-S 1.6, 6 runs (103 atoms): 3,006 to 6,085 s each on 16 vCPUs (AMD EPYC, Intel Xeon).", "r²SCAN response to a field in our DFT code, 4 runs (103 atoms): 33 to 36 s each on one H100."]}